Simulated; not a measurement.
{"formula": "Ti2FeP", "space_group": "P2_1/m", "property": "magnetocrystalline anisotropy and orbital moments", "method": {"name": "r²SCAN with spin–orbit coupling, in the projected form, by second variation, summed by tetrahedra", "program": "dft", "known_error": "On 20 ferromagnetic metals in our tests, given their measured structures and orders, it had the measured easy direction for 16 and the anisotropy constant within a factor of two for 10, but another order can reverse its sign. r²SCAN has no unique form for spins that can tilt. On 60 random magnets with small cells, in the DFT code but with smearing, older PAW data and coarser k-meshes, the spin–orbit part in its multicollinear form, which we trust less, differed from the projected form's by a median of 21%, and had the other sign for 6. In the projected form, second variation came within 10% of self-consistent runs for 56 of the 58 of those that had both."}, "notes": ["The anisotropy is for 0 K, and includes the dipolar energy. We haven't tested the orbital moments against measurements.", "An element's sites are numbered as they come in the structure.", "The remaining notes are on the crystal's structure and ground state.", "r²SCAN puts the magnetic metals Cr, Fe and Co too low in energy beside many of their compounds, so one that has been made can seem unstable, most of all where that element is among its competing phases.", "r²SCAN can give a metal moments that are too large, or that the real one lacks, and can choose the wrong order."], "structure": {"cell": {"a": 4.96, "b": 3.418, "c": 7.084, "beta": 109.61}, "sites": [["Ti", "2e", 0.2115, 0.25, 0.4259], ["Ti", "2e", 0.7247, 0.25, 0.9314], ["Fe", "2e", 0.115, 0.25, 0.7844], ["P", "2e", 0.6303, 0.25, 0.2878]], "relaxed_in": "r²SCAN", "starting_structure": "a guess, made by putting other elements into a known structure and scaling its cell"}, "values": {"anisotropy_constant_MJ_per_m3": 0.082, "anisotropy_energy_meV_per_magnetic_atom": 0.029, "easy_axis": "[3 0 −4]", "hard_axis": "[1 0 0.52]", "direction_is_clear_of_the_k_point_error": true, "orbital_moments_μB": {"spins along [3 0 −4]": {"Ti1": -0.006, "Ti2": -0.007, "Fe": 0.041}, "spins along b": {"Ti1": -0.003, "Ti2": -0.01, "Fe": 0.04}}}, "ground_state": {"method": "r²SCAN", "program": "dft", "energy_above_hull_meV_per_atom": 180, "magnetic_order": "antiferromagnetic"}, "notes_on_the_results": {"notes": ["In the calculated order, spins are parallel out to 3.99 Å, and opposed in all of the Fe–Fe pairs at 4.17 Å and in none at 4.36 Å. The real crystal's pattern can be another.", "Spin–orbit coupling is added to the collinear state by second variation. In r²SCAN the spin moments within atomic spheres are Ti1 ±0.19, Ti2 ±0.35, Fe ±1.69 μB. The magnetic atoms are taken to be those of Fe.", "The easiest direction is [3 0 −4]. Spins along b cost 0.0288 meV per magnetic atom more, and along [1 0 0.52], the hardest, 0.1474. The barrier between the first two is K = 0.082 MJ/m³, to within about 0.007 from the k-points and how they are summed.", "In meV per magnetic atom, the energy along b less that along [3 0 −4] is made of +0.0367 from spin–orbit coupling in second variation with smearing, +0.0009 from removing the smearing and −0.0089 from the dipolar fields between the atoms (without a sample's shape). Half the change in each element's spin–orbit energy is Ti +0.0047, Fe +0.0302, P +0.0016. That splits what two elements cause together equally between them, and would add up to the first part if second order were exact.", "Orbital moments are means over a site's atoms, projected on orthogonalised (Löwdin) atomic orbitals, in second variation, and positive where parallel to the atom's spin.", "The dipolar part is summed over the spin density of the run without spin–orbit coupling. It leaves out each atom's field on itself, taking an atom to be all the points that lie nearest to it. With touching spheres as the atoms, it would be −0.0098 meV per magnetic atom, in place of −0.0089.", "In its projected form, r²SCAN sees the spin density only along the direction that is being tested, so a tilt of the spins away from that direction has no exchange field.", "The finest k-mesh has 1,536 points. The directions' energies are summed on it by tetrahedra, which have no smearing but converge more slowly with the k-mesh. The density, the spin and orbital moments and the elements' shares have a Gaussian smearing of 0.1 eV. The PAW data and the cutoff, of 561 eV, are the defaults of the DFT code."]}, "run_times": {"this_property": ["r²SCAN single point (16 atoms, 192 k-points, spin-polarised): 32 s on 8 vCPUs (Intel Xeon).", "NumPy and SciPy, dipolar sum over the spin density: 5 s on 8 vCPUs (Intel Xeon).", "r²SCAN single point with force-theorem magnetic anisotropy, continued from the converged state (16 atoms, 192 k-points, 1,536-point k-mesh for the non-self-consistent bands, spin-polarised): 8.3 min on 8 vCPUs (Intel Xeon).", "Together these used 71 vCPU-minutes."]}}